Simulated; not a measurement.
{"formula": "Tl2Pu3TeO12", "space_group": "P-1", "property": "relaxed structure and formation energy", "method": {"name": "r²SCAN+U (U = 1 eV on Pu)", "program": "dft", "known_error": "On 18 oxides and halides of Np and Pu in our tests, each left out of the fit of its elements' energies, it missed measured formation enthalpies by 0.04 eV per atom on average, but, partly against estimated enthalpies, it put some halides 0.05 to 0.27 too low."}, "notes": ["A learned potential took the relaxation's first steps, and DFT finished it. No distortion of lower symmetry was looked for, except any that an order of spins or orbitals brings, so the crystal may be unstable against one.", "The values with spin–orbit coupling rest on a further run, with no atom moved and the spins started along c. All the others leave it out.", "The hull is built from a list of measured and predicted phases of these elements, in the same method. Most of those were relaxed by a learned potential and then loosely by DFT, which in a few left the potential's cell as it was.", "The energies of the metals with a U, and of O₂, F₂ and Cl₂, each have a shift that is fitted to measured formation enthalpies.", "The density takes Pu's mass number as 244.", "A label such as Pu1 counts that element's sites, in the structure's order.", "The formation energy is relative to hcp Tl, Pu's fitted energy, trigonal Te and O₂'s fitted energy.", "Our list of phases has no other structure of this formula, so none was compared.", "The moments on plutonium are the spins alone, without the orbital moment, which opposes the spin and is usually as large or larger. The real moments on plutonium, and their order, may be quite different, or they may vanish.", "Plutonium has no stable isotope, so this crystal is radioactive.", "The formation energy isn't corrected for spin–orbit coupling.", "In our tests on NpO₂ and PuO₂, the gap in r²SCAN+U was 0.9 to 1.4 eV too narrow (against the measured gaps in McCleskey et al., J. Appl. Phys. 113, 013515, 2013).", "r²SCAN+U can choose the wrong magnetic order, or give one to a crystal that really has none.", "With a U, an order of the f orbitals can distort a crystal far more than it really does."], "caution": "Some of these results are doubtful; see the notes after them.", "structure": {"cell": {"a": 7.746, "b": 7.802, "c": 7.823, "alpha": 60.8, "beta": 61.39, "gamma": 61.87}, "sites": [["Tl", "2i", 0.2219, 0.7018, 0.4448], ["Pu", "1a", 0, 0, 0], ["Pu", "1e", 0.5, 0.5, 0], ["Pu", "1f", 0.5, 0, 0.5], ["Te", "1d", 0.5, 0, 0], ["O", "2i", 0.1536, 0.7181, 0.0713], ["O", "2i", 0.2111, 0.0527, 0.0748], ["O", "2i", 0.2228, 0.0566, 0.6481], ["O", "2i", 0.4419, 0.3399, 0.288], ["O", "2i", 0.4483, 0.9474, 0.2907], ["O", "2i", 0.462, 0.2876, 0.918]], "relaxed_in": "r²SCAN+U (U = 1 eV on Pu)", "before_relaxation": {"source": "a calculated one from the Alexandria database", "left_out_as_compressed": true, "compared_with": "the relaxed cell, which is over 3% larger"}}, "values": {"formation_energy_eV_per_atom": -2.139, "energy_above_hull_meV_per_atom": 191, "band_gap_eV": 0.72, "gap_is_direct": true, "least_direct_gap_eV": 0.72, "density_g_per_cm3": 7.04, "volume_Å3_per_atom": 19.13, "magnetic_order": "ferromagnetic", "kind_of_order_is_decided_in_this_method": false, "net_moment_μB_per_formula_unit": 8.0, "band_gap_with_spin_orbit_eV": 0.65, "dimensions_of_bonding": 3, "is_polar": false, "nearest_neighbours_Å": {"Pu–O": 1.84, "Te–O": 1.91, "Tl–O": 2.66}, "neighbours": {"Tl": "5 O at 2.66 to 3.14 Å [1 more O at 3.30 Å]", "Pu1 and Pu2": "6 O (2 at 1.88 to 1.91 and 4 at 2.22 to 2.39 Å, the nearest two 180° apart) [PuO₆ octahedron, uneven bonds, angles 82 to 98°]", "Pu3": "6 O (2 at 1.84, 2 at 2.11 and 2 at 2.30 Å, the nearest two 180° apart) [PuO₆ octahedron, uneven bonds, angles 87 to 93°]", "Te": "6 O (2 at 1.91, 2 at 1.92 and 2 at 1.97 Å) [TeO₆ octahedron, angles 87 to 93°]", "O1 and O4": "2 Pu (1 at 1.88 to 1.91 and 1 at 2.30 to 2.37 Å) (140° apart) and 1 Tl at 3.04 to 3.14 Å", "O2, O5 and O6": "1 Te at 1.91 to 1.97 Å, 1 Pu at 2.11 to 2.23 Å and 1 Tl at 2.66 to 2.86 Å", "O3": "2 Pu at 1.84 and 2.39 Å (140° apart)"}, "shortest_distances_of_other_pairs_Å": {"Tl–Te": 3.44, "Tl–Pu": 3.77, "Pu–Pu": 3.95}, "lowest_mixture_of_other_formulas": [{"formula": "PuO2", "space_group": "Fm-3m", "share_of_atoms": 0.5, "formation_energy_eV_per_atom": -3.613, "structure_is_from": "the Materials Project"}, {"formula": "Tl2TeO6", "space_group": "P321", "share_of_atoms": 0.5, "formation_energy_eV_per_atom": -1.047, "structure_is_from": "the Materials Project"}], "energy_above_that_mixture_meV_per_atom": 191}, "notes_on_the_results": {"notes": ["The crystal's relaxation moved far from the starting structure.", "The crystal's relaxation began in space group R-3m with 18 atoms in the primitive cell, and didn't keep that symmetry.", "Through its 5 O, Tl shares faces with 1 Pu and 1 Te, an edge with 1 Pu, and corners with 2 Pu. Through its 6 O, Pu1 shares edges with 2 Tl, and corners with 4 Pu (Pu–O–Pu 140°) and 2 Te. Through its 6 O, Pu2 shares faces with 2 Tl, and corners with 4 Pu (Pu–O–Pu 140°) and 2 Te. Through its 6 O, Pu3 shares corners with 4 Tl, 4 Pu (Pu–O–Pu 140°) and 2 Te. Through its 6 O, Te shares faces with 2 Tl, and corners with 6 Pu.", "The magnetic order is undecided, since the lowest states are too close to rank with confidence.", "The gap depends on the order: in r²SCAN+U and on the same k-points, another state, with opposed spins and no net moment, has a gap that is 0.10 eV wider.", "Occupations of the f shells' natural orbitals, out of 1 for each spin, with U = 1 eV on Pu: Pu1, majority 0.99, 0.98, 0.97, 0.59, 0.26, 0.23, 0.09 and minority 0.37, 0.17, 0.15, 0.07, 0.04, 0.03, 0.00; Pu2, majority 0.99, 0.98 × 2, 0.56, 0.25, 0.23, 0.11 and minority 0.32, 0.17, 0.15, 0.08, 0.05, 0.03, 0.00; Pu3, majority 0.99, 0.98, 0.62, 0.36, 0.31, 0.18, 0.16 and minority 0.48, 0.25, 0.21, 0.14, 0.13, 0.06, 0.00. These 5f orbitals are found without spin–orbit coupling, which would mix them, so the real states are combinations of them.", "The electrons with a U may settle in several states, and this is the lowest that a search found in this cell. The orbitals with a U have less symmetry than the starting structure, and the atoms were free to follow.", "The band gap is direct, at the zone-boundary point k = (0.5, 0, 0). Both edges of the gap belong to the majority spin. Here k is in the reciprocal axes of the conventional cell.", "Spin–orbit coupling changes the gap by at most a third, and on average narrows the direct gaps by under a third of the least one, so the bands are taken not to be inverted by it."]}, "run_times": {"relaxation_and_ground_state": ["The learned potential PET-OMat, first guess at the structure, which DFT may not use (18 atoms): 7 s on 4 vCPUs (Intel Xeon).", "r²SCAN+U single point, 3 runs (18 atoms): from 34 s (48 k-points, light settings) to 4.6 min (3×3×3 k-mesh, spin-polarised) on 4 vCPUs, summing to 5.8 min.", "r²SCAN+U single point, 32 runs (spin-polarised): from 16 s (18 atoms, 3×3×3 k-mesh, light settings) to 5.4 min (18 atoms, 192 k-points) on 16 vCPUs, summing to 64 min.", "r²SCAN+U single point (36 atoms, 72 k-points, spin-polarised): 7.6 min on 32 vCPUs (AMD EPYC).", "r²SCAN+U search for the lowest filling of the orbitals, 3 runs (18 atoms, spin-polarised, light settings): from 44 s (12 k-points) to 12 min (2×2×2 k-mesh) on 4 vCPUs, summing to 16 min.", "r²SCAN+U relaxation, stopped by an error (18 atoms, 4×4×4 k-mesh, spin-polarised, 31 steps): 38 min on 16 vCPUs (Intel Xeon).", "r²SCAN+U relaxation, 2 runs (18 atoms, 60 k-points, spin-polarised): 4.3 min (2 steps) and 11 min (15 steps) on 16 vCPUs (Intel Xeon).", "r²SCAN+U single point with band energies, 4 runs (18 atoms, spin-polarised): from 73 s (48 k-points, bands at 20 k-points) to 4.3 min (144 k-points, bands at 229 k-points) on 16 vCPUs, summing to 10 min.", "r²SCAN+U+SOC single point with band energies, 2 runs (18 atoms, 48 k-points): 5.2 min (bands at 20 k-points) and 30 min (with a search for the band edges over many further k-points) on 16 vCPUs.", "Together these used 49 vCPU-hours."]}}